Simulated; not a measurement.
{"formula": "SrMo3O6(PO4)2", "space_group": "P2_1/m", "property": "a calculation that gave no result", "of": {"calculation": "magnetocrystalline anisotropy", "settings": {"functional": "r2SCAN", "self-consistent": false}}, "method": {"name": "magnetocrystalline anisotropy, for the crystal as relaxed in r²SCAN+U (U = 2.7 eV on Mo)", "program": "dft"}, "notes": ["The remaining notes are on the crystal's structure and ground state.", "The gap in r²SCAN+U may be too narrow, but a U on Mo or W can also open a gap in a crystal that is really a metal.", "r²SCAN+U can choose the wrong magnetic order, or give one to a crystal that really has none.", "A U can give moments to a compound with one d electron that really has none, as it does the metal SrVO₃, and VO₂, whose ions really pair."], "caution": "The crystal's structure or ground state is in some doubt; see the notes after the results.", "structure": {"cell": {"a": 8.36, "b": 6.441, "c": 10.668, "beta": 112.74}, "sites": [["Sr", "2e", 0.0111, 0.25, 0.2471], ["Mo", "2e", 0.3352, 0.25, 0.8766], ["Mo", "2e", 0.748, 0.25, 0.5126], ["Mo", "2e", 0.7613, 0.25, 0.8337], ["P", "2e", 0.3431, 0.25, 0.5612], ["P", "2e", 0.3785, 0.25, 0.1998], ["O", "2e", 0.2742, 0.25, 0.6739], ["O", "2e", 0.4377, 0.25, 0.0805], ["O", "2e", 0.5349, 0.25, 0.3331], ["O", "2e", 0.5412, 0.25, 0.6149], ["O", "2e", 0.5589, 0.25, 0.8848], ["O", "2e", 0.8717, 0.25, 0.7029], ["O", "2e", 0.8944, 0.25, 0.4392], ["O", "2e", 0.9289, 0.25, 0.9854], ["O", "4f", 0.2154, 0.0269, 0.861], ["O", "4f", 0.2594, 0.0637, 0.1921], ["O", "4f", 0.2648, 0.0633, 0.4664]], "relaxed_in": "r²SCAN+U (U = 2.7 eV on Mo)", "starting_structure": "a measured one from the Crystallography Open Database"}, "ground_state": {"method": "r²SCAN+U", "program": "dft", "energy_above_hull_meV_per_atom": 1, "magnetic_order": "ferrimagnetic"}, "notes_on_the_results": {"notes": ["The anisotropy is not settled, since second variation couldn't be solved, and self-consistent runs alone aren't made for an order of so low a symmetry. The finest k-mesh has 36 points, with a smearing of 0.05 eV.", "The remaining notes are on the crystal's structure and ground state.", "Its opposed Mo moments are equal, as in an antiferromagnet, and it counts as ferrimagnetic only because no symmetry relates their sites.", "A U works against bonds between atoms of Mo or W, and favours moments in their place: in our tests with r²SCAN, it removed the pairs of MoO₂'s measured structure, and took the real La₂Mo₂O₇ from 9 to 67 meV per atom above the hull. Here such atoms have moments and lie near enough to bond, so those moments, the structure and any gap may be false, and the crystal may seem more stable than it is."]}, "run_times": {"this_calculation": ["r²SCAN single point with force-theorem magnetic anisotropy, stopped by an error (40 atoms, 24 k-points, spin-polarised): 75 s on 16 vCPUs (AMD EPYC).", "r²SCAN single point, 2 runs (40 atoms, spin-polarised): 37 s (24 k-points) and 54 s (36 k-points) on 16 vCPUs (AMD EPYC).", "pymatgen, Ewald sums of magnetic dipoles: 1 s on 4 vCPUs (Intel Xeon).", "Together these used 44 vCPU-minutes."]}}